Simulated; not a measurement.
{"formula": "Ir3InB", "space_group": "Pm-3m", "property": "orbital make-up of the electronic states", "method": {"name": "r²SCAN, with Löwdin's projections of the states", "program": "our DFT code", "known_error": "In our tests on 61 crystals, our DFT code and VASP agreed within 0.05 eV on a centre and 1 point on a share nine times in ten, but another choice of orbitals often changes a share by 10 to 60% of itself, and typically moves a centre by 0.1 eV, or by 0.3 for an early metal's d and 0.7 for a metal's p."}, "notes": ["Our DFT code projects the states on free atoms' orbitals, made orthogonal by Löwdin's method, and our own script averages over energy, so counts and shares are approximate.", "A shell's centre is the mean energy of the middle 80% of its filled states, over all its element's atoms, and its marks are the means around their 10% and 90% points. Its count includes its share of the bonds, so a formally empty shell has one too.", "Energies are from the Fermi level, and states are counted down to −12 eV, or −17 for In 5s, In 5p and B 2p. A shell may have gaps between its marks, so its centre is a mean and needn't be a level. Weight in a distant band can pull a mark far out, and the centre too.", "Densities of states are of both spins, and are converged to about 5%, except beside narrow peaks and in dips. Those at the Fermi level are averaged over about 0.1 eV, so beside a steep edge they take in its tail.", "The rest of the states lies in shells that aren't named, such as most elements' outer s, or in no orbital, as between the atoms. Most metals' empty p shells aren't projected on, so their neighbours' counts and shares take in part of that weight.", "These states are calculated without spin–orbit coupling, which would split In 5p and Ir 5d."], "values": {"filled_shells": {"Ir 5d": {"electrons_per_atom": 7.9, "centre_eV": -3.35, "lower_mark_eV": -6.6, "upper_mark_eV": -1.0}, "In 5s": {"electrons_per_atom": 1.1, "centre_eV": -7.31, "lower_mark_eV": -8.6, "upper_mark_eV": -3.4}, "In 5p": {"electrons_per_atom": 2.0, "centre_eV": -4.62, "lower_mark_eV": -8.1, "upper_mark_eV": -2.4}, "B 2p": {"electrons_per_atom": 2.6, "centre_eV": -6.07, "lower_mark_eV": -8.5, "upper_mark_eV": -2.6}}, "states_at_the_fermi_level_per_eV_per_atom": 0.44, "mean_states_per_eV_per_atom_in_ranges_from_the_fermi_level": {"−1.5 to 0 eV": 0.66, "−0.3 to 0 eV": 0.39, "0 to 0.3 eV": 0.45, "0 to 1.5 eV": 0.43}, "shares_at_the_fermi_level_percent": {"Ir 5d": 97, "B 2p": 1, "In 5p": 1, "the rest": 1}, "states_at_the_fermi_level_per_eV_per_atom_of_its_element": {"Ir 5d": 0.71, "In 5s": 0.0, "In 5p": 0.014, "B 2p": 0.016}}, "structure": {"cell": {"a": 4.14}, "sites": [["Ir", "3c", 0, 0.5, 0.5], ["In", "1a", 0, 0, 0], ["B", "1b", 0.5, 0.5, 0.5]], "relaxed_in": "r²SCAN", "starting_structure": "a calculated one from the Alexandria database"}, "ground_state": {"method": "r²SCAN", "program": "our DFT code", "energy_above_hull_meV_per_atom": 106, "magnetic_order": "none"}, "notes_on_the_results": {"notes": ["Within 1.5 eV of the Fermi level the density of states, per eV and atom and averaged over about 0.1 eV, is highest (1.29) at −1.30 eV. It stays above half of that from −2.98 to −0.93 eV, which reaches beyond those 1.5 eV. Within 1.5 eV of the Fermi level it is lowest (0.12) at +0.65 eV."]}, "run_times": {"this_property": ["Our DFT code, r²SCAN single point with density of states (5 atoms, 9×9×9 k-mesh, 16×16×16 k-mesh for the density of states): 20 s on 4 vCPUs (Intel Xeon)."]}}